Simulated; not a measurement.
{"step": "Ni(EtCp)* + H* → Ni* + EtCpH*", "abbreviations": {"EtCpH": "1-ethylcyclopentadiene, C7H10", "EtCp": "ethylcyclopentadienyl, C7H9"}, "face": "NiSi₂(111)", "about": "Part of a network of reactions for the thermal atomic layer deposition of NiSi2 on itself. The slab was cut from the crystal at rev-vdW-DF2's lattice (a = 5.437 Å), and is 10.9 Å thick, with its lowest 50% of atoms held and Si outermost. In rev-vdW-DF2 it had the lowest surface energy of 18 endings of 9 low-index faces that aren't polar, each in its smallest cell, at chemical potentials midway between those of the film's equilibria with its two neighbouring solids. In rev-vdW-DF2's tests of this slab with Cl, CO and an adatom, a finer k-mesh than the energies' moved an energy of adsorption by up to 0.02 eV (2.5%), a wider cell (where the site was the same) by 0.009 eV (1.1%), and more held layers by 0.01 eV (1.2%), where the percentages are of those energies' mean size.", "method": "Plane-wave PAW DFT in our DFT code. rev-vdW-DF2 made the structures and vibrations, from starts that learned potentials proposed, and r²SCAN+rVV10, optB88-vdW and RPBE are single points on those structures. optB88-vdW is close kin to rev-vdW-DF2, so their agreement shows little, and RPBE has no dispersion, so it binds large fragments too weakly. A star marks what is adsorbed. Each fragment is alone in its cell on a clean face, where a film that grows is crowded and rough. Energies are electronic, with no zero-point energy unless they say so. The slab is Ni36Si72, with its lowest 54 atoms held, in a cell of 1.15 nm² by 30 Å, with a dipole correction. Its k-mesh is 2×2 shifted for structures and 3×3 shifted for energies, which are extrapolated from a Gaussian smearing of 0.2 eV. Each energy had a search for lower electronic states. rev-vdW-DF2's also tested for a magnet, and the other methods have spin only where it found one. Wavenumbers are with the slab held still, so by the reduced mass the stretch of a bond to one of its atoms is too low, by up to about half where that atom is much the lighter. Reactants and products are each at their lowest found, and apart, from runs that aren't among those timed here. Atoms count as bonded within 1.22 times the sum of their covalent radii plus 0.1 Å, and hollows of different stacking aren't told apart.", "search": "The learned potential PET-MAD began 64 scans, and refined the lowest. Another learned potential climbed from 32 copies of the lowest tops. DFT tried 1 of the lowest paths, and a lower one may exist. Moves between sites and conformers are taken to be faster than the step. One calculator jumped between all these structures, which is the likely cause of any warning on its trajectory's energy.", "known_errors": ["Against 15 barriers of small molecules on Ru, Rh, Ir and NiAl, derived from measurements (three are those of functionals that match molecular beams, one of them RPBE), the mean absolute error was 0.41 eV (46% of the mean size) in rev-vdW-DF2, 0.50 (55%) in r²SCAN+rVV10, 0.35 (39%) in optB88-vdW and 0.16 (18%) in RPBE. On average rev-vdW-DF2 put the 7 from the gas 0.56 eV (77%) too low, the 5 splittings on the surface 0.29 eV (31%) too low and the 3 recombinations 0.28 eV (22%) too high. In rev-vdW-DF2, 29 differences between them of over 0.2 eV (0.87 on average) were 58% off, and 86% had the right sign. So rev-vdW-DF2 missed our pass mark (0.2 eV and 25%, with differences under 50% off and 85% right in sign). RPBE met it. Trends between faces are barely tested. No measured case had a halogen, a precursor or a large ligand, or was on Mo or a silicide.", "In all 26 whole reactions that were checked against tabulated enthalpies (of metal halides, carbonyls and RuO₄), all four methods put the way from the gaseous precursor to the film too far uphill, by a mean 1.6 to 1.9 eV a molecule (47% to 57% of the mean size). Their spread doesn't show this error, and how it's shared among the steps is unknown.", "A random 162 steps were searched again on PET-MAD alone, about three times as hard and from another seed. In rev-vdW-DF2 its top was over 0.1 eV lower (about 14% of a typical barrier) in 24, and that much higher in 11. Only 10 of the lower ones were converged saddles that lead to the products, and those were at most 0.5 eV lower.", "As a test of the program alone, VASP made r²SCAN+rVV10 single points on the same structures for 1099 steps of smaller fragments without spin. Its barriers differed from our DFT code's by a mean 0.004 eV (0.6% of their mean size), and by at most 0.03."], "outcome": "On the lowest proposed path DFT couldn't converge this step's saddle, so the barrier is only an estimate, which may be too high or too low. The top is no stationary point: DFT relaxed it with its reacting coordinates held where PET-MAD's path was highest, and with springs on any other bond within the adsorbate that was about to part. ", "reaction_energy_eV": {"rev-vdW-DF2": 0.11, "r²SCAN+rVV10": 0.19, "optB88-vdW": 0.11, "RPBE": 0.1, "range": "0.09 eV, 71% of their mean size (0.08 eV without RPBE)", "signs": "agree"}, "in_rev-vdW-DF2": {"apart": {"Ni(EtCp)*": "Ni to 3 Ni and 4 Si; C to 1 Si", "H*": "H to 1 Si", "Ni*": "Ni to 3 Ni and 4 Si", "EtCpH*": "C to 1 Si (×2)"}, "at_the_top": {"bonds_to_the_slab_Å": {"Ni1–Si(s)": [2.33, 2.37], "Ni1–Ni(s)": [2.39], "C14–Si(s)": [2.0], "H18–Si(s)": [1.73]}, "own_bonds_Å": {"C2–C6": 1.53, "C6–C9": 1.5, "Ni1–C10": 1.99, "C9–C10": 1.43, "Ni1–C12": 2.01, "C10–C12": 1.42, "C12–C14": 1.51, "C9–C16": 1.44, "C14–C16": 1.51}, "bader_charge_e": -0.68, "bader_charges_e": {"Ni1": 0.08, "C2": 0.03, "C6": 0.06, "C9": -0.04, "C10": -0.13, "C12": -0.12, "C14": -0.52, "C16": -0.07}, "work_function_eV": {"clean": 4.74, "with_it": 3.9}, "d_band_centre_of_the_bonded_atoms_when_clean_eV": -2.67, "largest_move_of_a_slab_atom_Å": 0.24, "wavenumbers_cm-1": "1182i 45 61 74 82 118 131 154 194 213 247 306 367 419 429 556 603 608 746 757 759 811 831 862 877 920 963 972 979 1028 1047 1051 1134 1182 1218 1241 1285 1313 1334 1357 1367 1407 1427 1446 1453 2893 2925 2928 2938 3003 3018 3031 3080 3095"}}, "run_times": ["a search for a fragment's poses with the learned potential PET-MAD (125 atoms): 785 s on 16 vCPUs (AMD EPYC).", "a search for a step's saddles with the learned potential PET-MAD (126 atoms): 6,690 s on 16 vCPUs (AMD EPYC).", "rev-vdW-DF2 search for a saddle and its ends in our DFT code, with the learned potential PET-MAD choosing the steps (126 atoms): 7,712 s on 16 vCPUs (AMD EPYC).", "rev-vdW-DF2 relaxation of a slab in our DFT code (108 atoms): 33 s on 16 vCPUs (AMD EPYC).", "rev-vdW-DF2 single point on a slab in our DFT code, with a search for lower electronic states, 3 runs (108 to 126 atoms): 26 to 354 s each on 16 vCPUs (AMD EPYC).", "r²SCAN+rVV10 single point on a slab in our DFT code, with a search for lower electronic states, 2 runs (108 to 126 atoms): 154 to 433 s each on 16 vCPUs (AMD EPYC, Intel Xeon).", "optB88-vdW single point on a slab in our DFT code, with a search for lower electronic states, 2 runs (108 to 126 atoms): 47 to 67 s each on 16 vCPUs (AMD EPYC).", "RPBE single point on a slab in our DFT code, with a search for lower electronic states, 2 runs (108 to 126 atoms): 34 to 111 s each on 16 vCPUs (AMD EPYC, Intel Xeon).", "searches for saddles and their ends with a learned potential, and not DFT (126 atoms): 10 s on one shared H100.", "rev-vdW-DF2 force constants of an adsorbate by finite differences in our DFT code, 3 runs (126 atoms): 619 to 5,160 s each on 16 vCPUs (AMD EPYC, Intel Xeon)."]}